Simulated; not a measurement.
{"formula": "NdAuAl", "space_group": "Pnma", "property": "orbital make-up of the electronic states", "method": {"name": "r²SCAN, with Löwdin's projections of the states", "program": "our DFT code", "known_error": "In our tests on 61 crystals, our DFT code and VASP agreed within 0.05 eV on a centre and 1 point on a share nine times in ten, but another choice of orbitals often changes a share by 10 to 60% of itself, and typically moves a centre by 0.1 eV, or by 0.3 for an early metal's d and 0.7 for a metal's p."}, "notes": ["Our DFT code projects the states on free atoms' orbitals, made orthogonal by Löwdin's method, and our own script averages over energy, so counts and shares are approximate.", "A shell's centre is the mean energy of the middle 80% of its filled states, over all its element's atoms, and its marks are the means around their 10% and 90% points. Its count includes its share of the bonds, so a formally empty shell has one too.", "Energies are from the Fermi level, and states are counted down to −12 eV, or −17 for Nd 5d and Al 3p. A shell may have gaps between its marks, so its centre is a mean and needn't be a level. Weight in a distant band can pull a mark far out, and the centre too.", "Densities of states are of both spins, and are converged to about 5%, except beside narrow peaks and in dips. Those at the Fermi level are averaged over about 0.1 eV, so beside a steep edge they take in its tail.", "The rest of the states lies in shells that aren't named, such as most elements' outer s, or in no orbital, as between the atoms. Most metals' empty p shells aren't projected on, so their neighbours' counts and shares take in part of that weight.", "The d shell of Nd is wide enough to take in part of the neighbours' states, so its weight in the filled states and at the Fermi level can be too high.", "These states are calculated without spin–orbit coupling, which would split Au 5d.", "The remaining notes are on the crystal's structure and ground state.", "Nd is calculated as trivalent, with its 4f electrons held in the core, so their moment and levels are left out. Its PAW file is pslibrary's, regenerated with an added f projector that was set by agreement with VASP.", "The ground state's values with spin–orbit coupling are our DFT code's without it, plus the changes that VASP finds in r²SCAN, since our DFT code can't add it with our PAW files that hold 4f electrons in the core."], "caution": "The crystal's structure or ground state is in some doubt; see the notes after the results.", "values": {"filled_shells": {"Nd 5d": {"electrons_per_atom": 2.2, "centre_eV": -2.29, "lower_mark_eV": -6.0, "upper_mark_eV": -0.2}, "Au 5d": {"electrons_per_atom": 9.5, "centre_eV": -5.18, "lower_mark_eV": -5.9, "upper_mark_eV": -4.3}, "Al 3p": {"electrons_per_atom": 2.4, "centre_eV": -2.38, "lower_mark_eV": -5.8, "upper_mark_eV": -0.3}}, "states_at_the_fermi_level_per_eV_per_atom": 0.69, "mean_states_per_eV_per_atom_in_ranges_from_the_fermi_level": {"−1.5 to 0 eV": 0.63, "−0.3 to 0 eV": 0.73, "0 to 0.3 eV": 0.49, "0 to 1.5 eV": 0.58}, "shares_at_the_fermi_level_percent": {"Nd 5d": 49, "Al 3p": 33, "Au 5d": 6, "the rest": 13}, "states_at_the_fermi_level_per_eV_per_atom_of_its_element": {"Nd 5d": 1.02, "Au 5d": 0.12, "Al 3p": 0.68}}, "structure": {"cell": {"a": 7.501, "b": 4.561, "c": 7.789}, "sites": [["Nd", "4c", 0.0095, 0.25, 0.195], ["Au", "4c", 0.2975, 0.25, 0.9078], ["Al", "4c", 0.1728, 0.25, 0.5807]], "relaxed_in": "r²SCAN", "starting_structure": "a calculated one from the Materials Project"}, "ground_state": {"method": "r²SCAN", "program": "our DFT code", "energy_above_hull_meV_per_atom": 0, "magnetic_order_without_4f_moments": "none"}, "notes_on_the_results": {"notes": ["Within 1.5 eV of the Fermi level the density of states, per eV and atom and averaged over about 0.1 eV, is highest (1.09) at +0.80 eV. It stays above half of that from +0.68 to +1.23 eV. Within 1.5 eV of the Fermi level it is lowest (0.32) at the lower end of that range.", "The remaining notes are on the crystal's structure and ground state.", "Learned potentials relaxed some other structures of this formula and put them higher, and DFT didn't calculate them, so one may still be lower."]}, "run_times": {"this_property": ["Our DFT code, r²SCAN single point with density of states (12 atoms, 200 k-points, 1,215-point k-mesh for the density of states): 33 s on 16 vCPUs (AMD EPYC)."]}}